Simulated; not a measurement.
{"formula": "Y4Ga2C", "space_group": "I4/mmm", "property": "plasma frequency and Fermi velocity", "method": {"name": "r²SCAN", "program": "The DFT code and BoltzTraP2 26.3.1", "known_error": "In our tests on 28 metals, its plasma frequencies missed the measured ones by 13% in the median and were mostly too high, most of all in the magnets Fe and FeSn, at 1.7 and 2.6 times the measured."}, "notes": ["BoltzTraP2 interpolated the bands from 739 irreducible k-points. The sums over the Fermi surface are at 300 K, without spin–orbit coupling. The plasma frequency is Drude's, unscreened. All electrons are taken to have one mean free path λ, which isn't calculated. Correlations that make electrons heavier are left out."], "caution": "Some of these results are doubtful; see the notes after them.", "values": {"plasma_frequency_eV": 0.7, "rms_fermi_velocity_1e5_m_per_s": 2.66, "resistivity_times_mean_free_path_1e-16_ohm_m2": 311, "lowest_plasma_frequency_eV": 0.53, "highest_plasma_frequency_eV": 0.96, "resistivity_times_mean_free_path_along_best_axis_1e-16_ohm_m2": 171, "resistivity_times_mean_free_path_along_worst_axis_1e-16_ohm_m2": 527}, "structure": {"cell": {"a": 4.885, "c": 14.126}, "sites": [["Y", "4c", 0, 0.5, 0], ["Y", "4e", 0, 0, 0.1728], ["Ga", "4e", 0, 0, 0.377], ["C", "2a", 0, 0, 0]], "relaxed_in": "r²SCAN", "starting_structure": "a calculated one from the Alexandria database"}, "ground_state": {"method": "r²SCAN", "program": "dft", "energy_above_hull_meV_per_atom": 102, "magnetic_order": "none"}, "notes_on_the_results": {"notes": ["The plasma frequency is 0.53 eV in the ab plane and 0.96 along c, with a root mean square of 0.70. On their own k-mesh, these sums have 0.064 states per eV and atom at the Fermi level.", "The resistivity times λ is 527 × 10⁻¹⁶ Ω m² in the ab plane and 171 along c, with a harmonic mean of 311.", "In this method it has few carriers, whose number rests on a slight overlap of the bands, so these figures are only rough.", "The remaining notes are on the crystal's structure and ground state.", "The ground state's bands, in r²SCAN, touch or overlap only slightly, and that functional can close a real gap."]}, "run_times": {"this_property": ["r²SCAN single point with band energies, 2 runs (7 atoms, 256 k-points): 10 s (bands at 60 k-points) and 18 s (bands at 117 k-points) on 4 vCPUs (Intel Xeon).", "r²SCAN single point with band energies, 5 runs (7 atoms, 256 k-points): from 9 s (bands at 739 k-points) to 16 s (bands at 320 k-points) on 16 vCPUs, summing to 60 s.", "BoltzTraP2, band interpolation and Boltzmann transport, 4 runs (7 atoms, 5 bands): from 3 s (60 irreducible k-points) to 8 s (739 irreducible k-points) on 4 vCPUs (AMD EPYC), summing to 20 s.", "Together these used 19 vCPU-minutes."]}}